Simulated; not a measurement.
{"formula": "AgBS2", "space_group": "R3c", "property": "dielectric response", "method": {"name": "r²SCAN perturbation theory, at 0 K", "program": "dft"}, "notes": ["The indices and the reflectance, at normal incidence, hold well below the gap and above the vibrations, and the polarisability is by Clausius and Mossotti's relation. A single permittivity is a mean over directions, and the single index and the reflectance follow from the mean electronic permittivity. The principal indices are listed lowest first, and the birefringence is their spread.", "Tensors have x along a and y in the plane of a and b, and a Born tensor is that of the atom at its site's listed position, with a row for each direction of the field. An element's sites are numbered in the structure's order.", "The listed frequencies are harmonic, at Γ and transverse, with each degenerate set given once. Stability away from Γ wasn't calculated.", "The static permittivity is for a cell that keeps its shape, so it leaves out any part from a piezoelectric strain.", "The remaining notes are on the crystal's structure and ground state.", "r²SCAN puts Cu's and Ag's filled d levels too high, so such a compound's gap is typically 0.6 to 1.1 eV too narrow, and can close."], "caution": "Some of these results are doubtful; see the notes after them.", "values": {"static_permittivity": 6.58, "electronic_permittivity": 5.1, "ionic_permittivity": 1.48, "refractive_index": 2.26, "principal_refractive_indices": [2.001, 2.376, 2.376], "birefringence": 0.375, "reflectance_below_the_gap": 0.149, "electronic_polarisability_Å3_per_formula_unit": 11.7, "static_permittivity_tensor": [[7.39, 0, 0], [0, 7.39, 0], [0, 0, 4.95]], "electronic_permittivity_tensor": [[5.64, 0, 0], [0, 5.64, 0], [0, 0, 4.0]], "born_charges_e": [{"site": "Ag", "mean": 1.0, "tensor": [[0.96, 0.49, 0.27], [0.39, 1.13, -0.18], [0.21, -0.1, 0.92]]}, {"site": "B", "mean": 1.49, "tensor": [[1.71, -0.34, -0.06], [-0.42, 2.6, 0.17], [0.01, 0, 0.16]]}, {"site": "S1", "mean": -1.42, "tensor": [[-1.19, 0.32, -0.04], [0.47, -2.24, -0.02], [0.04, 0.07, -0.84]]}, {"site": "S2", "mean": -1.07, "tensor": [[-0.76, 0.27, -0.06], [0.29, -2.21, -0.04], [-0.02, 0.08, -0.24]]}], "infrared_active_frequencies_cm-1": [31, 37, 39, 41, 52, 53, 66, 67, 91, 107, 110, 119, 161, 196, 199, 207, 238, 241, 283, 286, 311, 331, 380, 409, 421, 431, 479, 481, 838, 843, 854, 911, 946, 961], "permittivity_that_each_adds": [0.07, 0.03, 0.01, 0.08, 0.0, 0.01, 0.0, 0.12, 0.03, 0.08, 0.05, 0.41, 0.1, 0.0, 0.05, 0.0, 0.01, 0.05, 0.03, 0.02, 0.0, 0.0, 0.01, 0.0, 0.0, 0.0, 0.0, 0.0, 0.11, 0.0, 0.16, 0.0, 0.0, 0.05], "other_optical_frequencies_cm-1": [28, 47, 104, 120, 164, 206, 317, 326, 397, 430, 845, 909], "highest_polar_longitudinal_frequency_cm-1": 970}, "structure": {"cell": {"a": 15.517, "c": 7.322}, "sites": [["Ag", "18b", 0.0131, 0.4686, 0], ["B", "18b", 0.021, 0.1208, 0.6265], ["S", "18b", 0.0429, 0.2461, 0.6417], ["S", "18b", 0.131, 0.0229, 0.1217]], "relaxed_in": "r²SCAN", "starting_structure": "a guess, made by putting other elements into another crystal's structure, and relaxing or resizing it with learned potentials"}, "ground_state": {"method": "r²SCAN", "program": "dft", "energy_above_hull_meV_per_atom": 0, "magnetic_order": "none"}, "notes_on_the_results": {"notes": ["The k-mesh may be coarse for the vibrations. It wasn't refined further, since a small error in their forces would change the static permittivity by under 4%.", "Of the 1.48 that the ions add to the mean permittivity, 0.41 comes from the vibration at 119 cm⁻¹ (kinetic energy 60% Ag and 36% S), 0.16 from that at 854 cm⁻¹ (83% B and 17% S) and 0.12 from that at 67 cm⁻¹ (65% S and 26% Ag). The polar vibrations' mean frequency, weighted by what each adds and taken over inverse squares, is 95 cm⁻¹. That leaves out those under 37 cm⁻¹, which together add only 0.07.", "The lowest optical vibration's kinetic energy is 93% Ag, and the highest one's 86% B and 14% S.", "The remaining notes are on the crystal's structure and ground state.", "Only estimates put some other structures of this formula higher, so one may still be lower. They rest partly on stored DFT results in the DFT code's r²SCAN+rVV10, shifted by a fit to the scale of the DFT code's r²SCAN, and partly on a structure that a learned potential relaxed, and DFT didn't."], "on_the_method": {"known_error": "In our tests against measurements, in r²SCAN, electronic permittivities over 5, in transition metals' compounds, were typically 16% too high (12 crystals), and static ones under 20 in those compounds were 13% off (10, mostly measured at room temperature)."}}, "run_times": {"this_property": ["r²SCAN DFPT Γ-point phonons, permittivity and Born charges with their ground state (24 atoms, 32 k-points, further k-points of its own for the field's response): 95 s on 16 vCPUs (AMD EPYC)."]}}